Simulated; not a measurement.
{"formula": "La2ZrRh4As3", "space_group": "P-4m2", "property": "relaxed structure and formation energy", "method": {"name": "r²SCAN", "program": "dft", "known_error": "On compounds other than oxides and halides in our tests, it missed measured formation enthalpies by 0.06 eV per atom and volumes by 1.6% on average. Its competing phases and elements may have used any of our builds. Put on one zero, their energies agreed within 0.13 meV per atom in nine of ten, but about one magnetic run in fifty ended in another state."}, "notes": ["A learned potential took the relaxation's first steps, and DFT finished it. No distortion of lower symmetry was looked for, except any that an order of spins or orbitals brings, so the crystal may be unstable against one.", "The hull is built from a list of measured and predicted phases of these elements, in the same method. Most of those were relaxed by a learned potential and then loosely by DFT, which in a few left the potential's cell as it was.", "In our tests the cohesive energies of 22 transition metals missed by 0.4 eV per atom on average, and a compound carries its elements' errors in proportion.", "The states at the Fermi level are averaged over about 0.1 eV.", "A label such as Rh1 counts that element's sites, in the structure's order.", "Our list of phases has no other structure of this formula, so none was compared."], "values": {"formation_energy_eV_per_atom": -1.078, "energy_above_hull_meV_per_atom": 112, "cohesive_energy_eV_per_atom": 5.47, "band_gap_eV": 0.0, "states_at_fermi_level_per_eV_per_atom": 0.6, "unenhanced_sommerfeld_coefficient_mJ_per_K2_per_mol_of_atoms": 1.41, "density_g_per_cm3": 8.71, "volume_Å3_per_atom": 19.16, "magnetic_order": "none", "dimensions_of_bonding": 3, "is_polar": false, "nearest_neighbours_Å": {"Rh–As": 2.48, "Zr–Rh": 2.62, "La–As": 3.14}, "neighbours": {"La": "6 As (4 at 3.14 and 2 at 3.63 Å), 8 Rh (4 at 3.25 and 4 at 3.29 Å) and 2 Zr at 3.63 Å [1 more As at 4.00 Å]", "Zr": "4 Rh at 2.62 Å, 4 As at 2.94 Å and 4 La at 3.63 Å", "Rh1 and Rh2": "4 As at 2.54 Å, 4 Rh at 2.94 Å and 4 La at 3.29 Å [RhAs₄ tetrahedron]", "Rh3": "3 As (1 at 2.48 and 2 at 2.62 Å), 2 Zr at 2.62 Å and 4 La at 3.25 Å", "As1": "4 Rh at 2.62 Å, 4 Zr at 2.94 Å and 4 La at 3.63 Å", "As2": "5 Rh (1 at 2.48 and 4 at 2.54 Å) and 4 La at 3.14 Å"}, "lowest_mixture_of_other_formulas": [{"formula": "Zr2Rh5As", "space_group": "Pbam", "share_of_atoms": 0.4, "formation_energy_eV_per_atom": -0.876, "structure_is_by_analogy": true}, {"formula": "LaAs", "space_group": "Fm-3m", "share_of_atoms": 0.3, "formation_energy_eV_per_atom": -1.838, "structure_is_from": "the Materials Project"}, {"formula": "LaRh3As2", "space_group": "C2/m", "share_of_atoms": 0.3, "formation_energy_eV_per_atom": -0.96, "structure_is_from": "Alexandria"}], "energy_above_that_mixture_meV_per_atom": 112}, "structure": {"cell": {"a": 4.163, "c": 11.057}, "sites": [["La", "2g", 0, 0.5, 0.2695], ["Zr", "1a", 0, 0, 0], ["Rh", "1c", 0.5, 0.5, 0.5], ["Rh", "1d", 0, 0, 0.5], ["Rh", "2g", 0, 0.5, 0.856], ["As", "1b", 0.5, 0.5, 0], ["As", "2g", 0, 0.5, 0.6315]], "relaxed_in": "r²SCAN", "before_relaxation": {"source": "a calculated one from the Alexandria database", "space_group": "P-4m2", "cell": {"a": 4.179, "c": 11.147}, "sites": [["La", "2g", 0, 0.5, 0.2698], ["Zr", "1a", 0, 0, 0], ["Rh", "1c", 0.5, 0.5, 0.5], ["Rh", "1d", 0, 0, 0.5], ["Rh", "2g", 0, 0.5, 0.8548], ["As", "1b", 0.5, 0.5, 0], ["As", "2g", 0, 0.5, 0.6317]]}}, "notes_on_the_results": {"notes": ["Through its 6 As, La shares faces with 2 La, edges with 2 La, 2 Zr and 9 Rh, and corners with 8 La (La–As–La 132 to 139°), 4 Zr and 10 Rh. Through its 4 As, Zr shares edges with 4 La, 4 Zr and 4 Rh, and corners with 8 La, 4 Zr (Zr–As–Zr 180°) and 8 Rh. Through their 4 As, Rh1 and Rh2 each share edges with 4 La and 4 Rh, and corners with 8 La and 8 Rh (Rh–As–Rh 110 to 125°). Through its 3 As, Rh3 shares edges with 5 La and 2 Zr, and corners with 2 La, 4 Zr and 10 Rh (Rh–As–Rh 105 to 125°).", "The formation energy is relative to double hcp La, ω-Zr (lower in r²SCAN than its usual form), fcc Rh and black As (not its usual form).", "No lower state came from starting with parallel or opposed spins. The first, coarse run had moments, which died in the relaxation."]}, "run_times": {"relaxation_and_ground_state": ["The learned potential PET-MAD, first guess at the structure, which DFT may not use (10 atoms): 13 s on 4 vCPUs (Intel Xeon).", "r²SCAN single point, 9 runs (10 atoms): from 11 s (216 k-points, light settings) to 28 s (64 k-points, spin-polarised) on 4 vCPUs (AMD EPYC), summing to 2.9 min.", "r²SCAN single point, 3 runs (20 atoms, spin-polarised, light settings): from 25 s (108 k-points) to 34 s (128 k-points) on 16 vCPUs (AMD EPYC), summing to 86 s.", "r²SCAN relaxation, 2 runs (10 atoms, 196 k-points, spin-polarised, 5 steps): 16 to 22 s each on 16 vCPUs (AMD EPYC).", "r²SCAN single point with band energies (10 atoms, 256 k-points, bands at 115 k-points): 14 s on 16 vCPUs (AMD EPYC).", "Together these used 49 vCPU-minutes."]}}